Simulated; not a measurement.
{"formula": "LiAlSi", "space_group": "F-43m", "property": "relaxed structure and formation energy", "method": {"name": "r²SCAN", "program": "dft", "known_error": "On alloys and other crystals with few anions or none in our tests, it missed measured formation enthalpies by 0.05 eV per atom and volumes by 1.5% on average. Its competing phases and elements may have used one too. Put on one zero, their energies agreed within 0.13 meV per atom in nine of ten, but about one magnetic run in fifty ended in another state."}, "notes": ["A learned potential took the relaxation's first steps, and DFT finished it. No distortion of lower symmetry was looked for, except any that an order of spins or orbitals brings, so the crystal may be unstable against one.", "The hull is built from a list of measured and predicted phases of these elements, in the same method. Most of those were relaxed by a learned potential and then loosely by DFT, which in a few left the potential's cell as it was.", "The formation energy is relative to bcc Li, fcc Al and diamond Si."], "caution": "Some of these results are doubtful; see the notes after them.", "structure": {"cell": {"a": 5.918}, "sites": [["Li", "4a", 0, 0, 0], ["Al", "4b", 0.5, 0.5, 0.5], ["Si", "4c", 0.25, 0.25, 0.25]], "relaxed_in": "r²SCAN", "before_relaxation": {"source": "a measured one from the Crystallography Open Database", "space_group": "F-43m", "cell": {"a": 5.931}, "sites": [["Li", "4a", 0, 0, 0], ["Al", "4b", 0.5, 0.5, 0.5], ["Si", "4c", 0.25, 0.25, 0.25]]}}, "values": {"formation_energy_eV_per_atom": -0.254, "energy_above_hull_meV_per_atom": 0, "cohesive_energy_eV_per_atom": 3.53, "band_gap_eV": 0.31, "gap_is_direct": false, "least_direct_gap_eV": 1.96, "density_g_per_cm3": 1.99, "volume_Å3_per_atom": 17.27, "magnetic_order": "none", "dimensions_of_bonding": 3, "is_polar": false, "nearest_neighbours_Å": {"Al–Si": 2.56, "Li–Si": 2.56}, "neighbours": {"Li": "4 Si at 2.56 Å and 6 Al at 2.96 Å", "Al": "4 Si at 2.56 Å and 6 Li at 2.96 Å", "Si": "4 Li at 2.56 Å and 4 Al at 2.56 Å"}, "lowest_mixture_of_other_formulas": [{"formula": "Li5AlSi2", "space_group": "P-4m2", "share_of_atoms": 0.533, "formation_energy_eV_per_atom": -0.284, "structure_is_from": "our own calculations"}, {"formula": "Al", "share_of_atoms": 0.267}, {"formula": "Si", "share_of_atoms": 0.2}], "energy_above_that_mixture_meV_per_atom": -102}, "measured": ["Measured at an unlisted temperature: a = 5.931 Å (Zeitschrift für Kristallographie 218, 740, 2003; COD 8103924). The relaxed volume is 0.7% smaller.", "Measured: volume 17.38 Å³/atom (diffraction)."], "notes_on_the_results": {"notes": ["With a gap as narrow as this crystal's, r²SCAN can put the wrong valley lowest, as it does in Ge.", "Learned potentials relaxed some other structures of this formula and put them higher, and DFT didn't calculate them. The nearest is in space group P4/nmm, and is estimated to lie about 70 meV per atom higher.", "The relaxed crystal is itself among the listed phases, one from the Materials Project, and the Materials Project or the COD lists a sample in its space group.", "No moments survive from a start with parallel spins.", "The band gap is indirect, from Γ to X. The least direct gap lies at Γ.", "In r²SCAN, a gap as narrow as this crystal's is often half the real one, or less."]}, "run_times": {"relaxation_and_ground_state": ["r²SCAN single point, 2 runs (3 atoms): 3 s (6×6×6 k-mesh, spin-polarised) and 4 s (9×9×9 k-mesh) on 4 vCPUs.", "r²SCAN relaxation (3 atoms, 7×7×7 k-mesh, 4 steps): 5 s on 4 vCPUs (Intel Xeon 6975P-C).", "r²SCAN single point with band energies, 2 runs (3 atoms, 432 k-points): 5 s (bands at 11 k-points) and 6 s (bands at 97 k-points) on 4 vCPUs (Intel Xeon).", "Together these used 92 vCPU-seconds."]}}